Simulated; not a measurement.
{"formula": "LiRh3Si2", "space_group": "P-3m1", "property": "electric field gradients and quadrupole couplings", "method": {"name": "r²SCAN", "program": "dft", "known_error": "In our tests on 74 crystals, 83 quadrupole couplings of various elements lay typically 10% from the measured ones, and within 25% four times in five, though small ones can be far off."}, "notes": ["The gradients are for atoms at rest. Vzz is the tensor's principal value of largest size. A coupling is the size of eQVzz/h, for the isotope's tabulated quadrupole moment Q (Stone, IAEA, INDC(NDS)-0833, 2021). A site's number counts its element's sites in the structure's order."], "caution": "Some of these results are doubtful; see the notes after them.", "structure": {"cell": {"a": 4.08, "c": 5.065}, "sites": [["Li", "1a", 0, 0, 0], ["Rh", "1b", 0, 0, 0.5], ["Rh", "2d", "1/3", "2/3", 0.1831], ["Si", "2d", "1/3", "2/3", 0.6933]], "relaxed_in": "r²SCAN", "starting_structure": "a guess, made by putting other elements into another crystal's structure, and relaxing or resizing it with learned potentials"}, "values": {"sites": {"Li": {"Vzz_1e21_V_per_m2": -0.03}, "Rh1": {"Vzz_1e21_V_per_m2": -3.56, "asymmetry": 0.0}, "Rh2": {"Vzz_1e21_V_per_m2": 2.33, "asymmetry": 0.0}, "Si": {"Vzz_1e21_V_per_m2": 1.42, "asymmetry": 0.0}}}, "ground_state": {"method": "r²SCAN", "program": "dft", "energy_above_hull_meV_per_atom": 0, "magnetic_order": "none"}, "notes_on_the_results": {"notes": ["At Rh1, Rh2 and Si, a coarser mesh of k-points may change the gradient by up to a quarter, or by 0.04 × 10²¹ V/m² where it is small.", "At Li the asymmetry comes out as 0.00, with Vzz along c (towards a neighbouring Rh), and 7Li's coupling and highest NQR line as 0.031 and 0.015 MHz. Only Vzz is given as a value, and it shows only that the gradient is near zero, since in a metal so small a one may be mostly the k-mesh's noise."]}, "run_times": {"this_property": ["r²SCAN single point with electric field gradients (6 atoms, 6,174 k-points): 5 s on 16 vCPUs (AMD EPYC).", "r²SCAN single point with electric field gradients (6 atoms, 3,159 k-points): 9 s on 4 vCPUs (AMD EPYC).", "Together these used 1.9 vCPU-minutes."]}}